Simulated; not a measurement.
{"formula": "La8Ag2Al", "space_group": "C2/m", "property": "optical response and colour of a metal", "method": {"name": "r²SCAN", "program": "dft", "known_error": "In our tests on 21 metals, its reflectance near 633 nm missed the measured one by 4 percentage points in the median, but by 19 to 28 in copper, TiN and AuAl₂, and in an earlier test by 38 in VN."}, "notes": ["The spectrum is that of independent particles, without local fields or spin–orbit coupling. The free electrons' damping isn't calculated, but taken as 0.1 eV. The transitions between bands are smeared by 0.1 eV, and their lifetimes, which would smooth peaks and dips, are left out.", "A reflectance is a flat surface's at normal incidence, and the colour is that of its mirror reflection in daylight. They and ε are means over polarisations. The film is free-standing and has that mean ε, and the sunlight is AM1.5G. The sphere is far smaller than the wavelength, and a value for a range is a mean over photon energy.", "r²SCAN misplaces the f levels of La, so the transitions from or to them are unreliable.", "The lowest plasmon is taken as the first energy at which ε₁ rises through zero with an ε₂ under 2, or under 5 if that zero is sharp. The strongest peak of energy loss can lie far higher. Over 8 eV ε₁ often grazes zero, so the plasmon can be many eV wide, and another zero could have counted. Its energy hasn't been tested against measurement."], "values": {"unscreened_plasma_energy_of_free_electrons_eV": 2.56, "least_unscreened_plasma_energy_over_polarisations_eV": 2.27, "polarisation_of_plasmon_and_onset": "in the direction in which the crystal conducts best", "lowest_plasmon_eV": 10.78, "interband_onset_eV": null, "reflectance_percent": {"450 nm": 62, "550 nm": 67, "633 nm": 67, "650 nm": 67}, "permittivity_at_633_nm": {"ε1": -12, "ε2": 23}, "interband_ε2": {"0.5 eV": 95, "0.75 eV": 62, "1 eV": 45, "1.25 eV": 39, "1.5 eV": 32, "2 eV": 22, "3 eV": 8.9, "5 eV": 4.3}, "plasmonic_quality_−ε1/ε2_at_633_nm": 0.52, "colour_CIELAB": {"L*": 86, "a*": -1, "b*": 4, "C*": 4}, "sunlight_absorbed_by_an_opaque_piece_percent": 33, "daylight_through_a_10_nm_film_percent": 23, "width_of_hyperbolic_range_eV": 0.0, "absorption_of_a_small_sphere_in_water_um2_per_um3": {"400 to 700 nm": 18, "700 to 1350 nm": 4.0}, "mean_interband_ε2_from_800_to_2500_nm": 51}, "structure": {"cell": {"a": 16.986, "b": 5.44, "c": 8.89, "beta": 120.67}, "sites": [["La", "4i", 0.0942, 0, 0.4421], ["La", "4i", 0.1817, 0, 0.9721], ["La", "4i", 0.3641, 0, 0.8056], ["La", "4i", 0.4254, 0, 0.2806], ["Ag", "4i", 0.2739, 0, 0.3935], ["Al", "2a", 0, 0, 0]], "relaxed_in": "r²SCAN", "starting_structure": "a calculated one from the Alexandria database"}, "ground_state": {"method": "r²SCAN", "program": "dft", "energy_above_hull_meV_per_atom": 40, "magnetic_order": "none"}, "notes_on_the_results": {"notes": ["The free electrons' plasma energy is 2.56 eV (2.7 perpendicular to the bc plane, 2.7 along b and 2.3 along c). The plasmon is given for light polarised in the direction in which the crystal conducts best. With the transitions between bands, the lowest plasmon lies at 10.78 eV, where that polarisation's ε₁ rises through zero and ε₂, with the free electrons' part, is 0.60.", "For light polarised in the direction in which the crystal conducts best, the ε₂ of the transitions between bands is already over 1 at 0.3 eV, the lowest energy that is looked at, so no onset is given. A clear window, in which it stays under 1 just above the plasmon, is looked for only where the plasmon lies under 5 eV.", "At 633 nm, depending on the polarisation, the reflectance runs from 66 to 68%, a contrast of 3 points by the unrounded values.", "The absorption of a small sphere of it in water has no strong, clear peak between 0.5 and 5 eV, but rises to 115 μm² per μm³ by 5 eV. The sphere's plasmon needs ε₁ near −3.5 and a small ε₂."]}, "run_times": {"this_property": ["r²SCAN single point with independent-particle optics (11 atoms, 200 k-points, 100-point k-mesh for the optics, 257 bands, k·p interpolation between the k-points): 41 s on 16 vCPUs (AMD EPYC)."]}}